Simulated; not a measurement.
{"formula": "ZrPtSn", "space_group": "F-43m", "property": "Bader charges", "method": {"name": "r²SCAN, with Bader's analysis of the density", "program": "our DFT code", "known_error": "In our tests on over 100 crystals, our DFT code's and VASP's mean charges of an element differed by 0.01 e in the median, and by about 0.3 e at most, in perchlorates, where our DFT code's match a calculation with all the electrons."}, "notes": ["A Bader charge is not an oxidation state: in a salt it's usually smaller, and in an alloy it also counts how the atoms share the space.", "Our own script averages the atoms' charges, and gives any maximum of the density on a bond between two like atoms of a non-metal or metalloid to those atoms.", "The values leave out spin–orbit coupling.", "The remaining notes are on the crystal's structure and ground state.", "In an intermetallic compound, boride, carbide or silicide of a transition metal, the gap in r²SCAN can be too wide as well as too narrow.", "With spin–orbit coupling a gap in r²SCAN is usually too narrow, so it needn't be nearer the real one than the gap without."], "structure": {"cell": {"a": 6.378}, "sites": [["Zr", "4a", 0, 0, 0], ["Pt", "4c", 0.25, 0.25, 0.25], ["Sn", "4b", 0.5, 0.5, 0.5]], "relaxed_in": "r²SCAN", "starting_structure": "a calculated one from the Materials Project"}, "values": {"mean_charges_e": {"Zr": 1.76, "Pt": -1.92, "Sn": 0.16}, "mean_basin_volumes_Å3": {"Zr": 14.8, "Pt": 27.0, "Sn": 23.1}}, "ground_state": {"method": "r²SCAN", "program": "our DFT code", "energy_above_hull_meV_per_atom": 0, "magnetic_order": "none"}, "run_times": {"this_property": ["Our DFT code, r²SCAN single point with Bader charges (3 atoms, 8×8×8 k-mesh): 6 s on 4 vCPUs (AMD EPYC)."]}}